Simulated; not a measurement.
{"material": "amorphous Ta₅₈Ga₄₂ oxide", "family": "optical oxide films and glasses", "design": {"base": "Ta", "second": "Ga", "second_percent": 42, "third": null, "third_percent": 0, "fourth": null, "fourth_percent": 0}, "nominal_atomic_percent": {"Ga": 13.64, "O": 67.53, "Ta": 18.83}, "method": "One cell of this glass, which learned potentials quenched from the melt and DFT then relaxed. One cell's values scatter about the glass's. Springs kept the hot anions from pairing. So fast a quench leaves more disorder than a real glass has, and the composition may really crystallise or unmix. VASP then calculated the cells in r²SCAN+rVV10 at one k-point, without spin. A learned potential proposes how the ions follow a strain or a field, and directions in which it slides are pinned. That can leave one cell's modulus a fifth too high. The moduli are Voigt's averages, an upper bound. Neighbours are counted within 1.32 times the cation's usual distance to its three nearest anions, and their means are over the cations. The mean bond length averages each kind of bond's median. The formation energy is from the elements' crystals and molecules, with no correction. The electrons' responses are plain r²SCAN's. The spectrum is of independent electrons on a finer mesh, with the empty bands raised by HSE06's shift. Tauc's line is fitted where α is 30,000 to 200,000 per cm, and no gap is given where it ends well below the cells' lowest transitions. The index is at 633 nm, from ε∞ in a finite field, with that spectrum's dispersion.", "check_against_measurements": {"summary": "Against measurements on dense films and bulk glasses of oxides and oxynitrides, this method's mean error, and its root-mean-square error in a change, were: density 1% low and 5% (45 cases); Young's modulus 18% low and 21% (29 cases); index 1% high and 3% (34 cases); dielectric constant κ 3% low and 37% (76 cases); Tauc gap 13% low and 23% (31 cases, and 1 with no value). Over amorphous materials of all sorts, they were 1% high and 2% for 50 bond lengths, and 1% high and 13% for 53 coordination numbers. No formation energy or thermal conductivity was compared.", "properties": {"density": {"bar": "met", "least_change_taken_as_resolved": "12%"}, "Young's modulus": {"bar": "missed, with an error in a change of 21% (23% among films), against a bar of 11% and 64% for predicting no change", "least_change_taken_as_resolved": "26%"}, "refractive index": {"bar": "missed, with an error in a change of 4.1% among films, against a bar of 3.5% and 19% for predicting no change", "least_change_taken_as_resolved": "7%"}, "dielectric constant κ": {"bar": "missed, with an error in a change of 37% (45% among films), against a bar of 15% and 90% for predicting no change", "least_change_taken_as_resolved": "57%"}, "Tauc gap": {"bar": "missed, with an error in a change of 23%, against a bar of 9% and 39% for predicting no change", "least_change_taken_as_resolved": "26%"}, "mean bond length": {"bar": "missed, with an error in a change of 2.7% among films, against a bar of 2% and 22% for predicting no change", "least_change_taken_as_resolved": "4%"}, "mean coordination number": {"bar": "missed, with an error in a change of 13% (15% among films), against a bar of 10% and 69% for predicting no change", "least_change_taken_as_resolved": "17%"}}}, "atoms_in_the_cell": {"Ga": 14, "O": 66, "Ta": 18}, "density_g_per_cm3": 6.623, "youngs_modulus_gpa": 91.894, "mean_coordination": 5.062, "mean_bond_length_angstrom": 1.932, "formation_energy_ev_per_atom": -2.62, "bulk_modulus_gpa": 74.862, "shear_modulus_gpa": 35.469, "failures": [], "structure_from_the_learned_potential": {"cubic_cell_side_angstrom": 11.042, "positions_angstrom": {"Ga": [[10.691, 0.134, 6.079], [6.778, 10.471, 10.545], [4.308, 8.915, 10.857], [8.314, 8.881, 1.946], [0.24, 6.447, 8.863], [10.751, 3.485, 1.747], [1.268, 6.638, 5.651], [2.801, 0.545, 2.81], [7.918, 3.853, 7.404], [5.605, 5.149, 9.586], [4.183, 1.428, 5.3], [8.012, 2.559, 10.228], [5.321, 9.485, 7.68], [10.822, 6.876, 1.097]], "O": [[5.096, 7.472, 0.588], [7.208, 0.728, 2.113], [5.715, 6.008, 4.936], [5.752, 7.653, 7.376], [3.941, 1.275, 7.154], [4.478, 1.353, 2.198], [10.152, 5.175, 1.096], [3.384, 2.302, 0.069], [8.159, 1.999, 4.432], [6.317, 10.669, 6.866], [5.746, 0.677, 4.53], [2.674, 1.235, 4.446], [0.03, 3.843, 3.526], [2.882, 8.45, 9.5], [8.582, 3.32, 0.8], [9.815, 7.2, 8.088], [8.654, 9.78, 8.641], [6.743, 6.122, 2.347], [4.22, 3.358, 5.704], [1.723, 3.619, 6.781], [0.904, 3.359, 0.441], [7.188, 5.322, 10.751], [6.758, 9.179, 2.895], [1.556, 6.858, 7.543], [4.251, 4.501, 2.927], [0.948, 7.351, 2.374], [6.719, 5.225, 7.957], [10.135, 3.472, 6.243], [8.906, 3.215, 8.782], [10.713, 1.148, 10.276], [8.05, 0.724, 10.139], [0.062, 9.615, 9.166], [2.166, 10.965, 10.321], [4.712, 4.759, 0.408], [8.587, 4.395, 3.148], [4.398, 6.469, 9.266], [2.015, 8.075, 4.834], [8.968, 7.2, 1.493], [10.93, 0.708, 4.395], [3.855, 7.086, 3.018], [10.905, 9.925, 0.637], [8.821, 10.866, 6.105], [3.815, 5.917, 6.562], [6.153, 2.49, 10.685], [10.596, 6.176, 5.155], [3.682, 8.99, 7.098], [8.048, 7.864, 6.074], [5.388, 10.305, 0.774], [1.409, 10.069, 3.049], [10.864, 9.353, 6.388], [1.412, 1.062, 1.66], [8.27, 9.583, 0.228], [3.923, 9.937, 3.114], [8.144, 4.99, 5.916], [4.542, 3.783, 8.732], [5.503, 9.627, 9.498], [0.519, 7.296, 10.504], [2.703, 8.88, 0.966], [7.035, 2.322, 6.913], [0.118, 4.659, 8.831], [9.504, 9.87, 2.909], [9.901, 1.735, 2.11], [1.898, 2.447, 8.925], [2.181, 5.344, 4.684], [11.018, 1.23, 7.461], [6.425, 3.293, 2.228]], "Ta": [[3.967, 5.004, 4.759], [3.34, 2.943, 7.664], [4.971, 6.121, 1.822], [9.832, 4.562, 4.711], [4.947, 2.872, 0.981], [9.768, 10.556, 10.175], [3.52, 7.259, 7.827], [7.281, 0.846, 5.859], [5.636, 10.642, 2.68], [8.011, 2.325, 2.606], [1.469, 9.257, 10.482], [8.162, 5.302, 1.304], [0.205, 3.094, 7.774], [6.799, 6.45, 6.37], [9.327, 8.75, 7.228], [2.355, 8.373, 3.043], [10.86, 0.058, 2.687], [1.586, 1.771, 10.805]]}}, "structure_relaxed_by_dft": {"cubic_cell_side_angstrom": 10.986, "positions_angstrom": {"Ga": [[10.718, 0.085, 6.036], [6.713, 10.468, 10.478], [4.254, 8.931, 10.792], [8.263, 8.831, 1.938], [0.213, 6.403, 8.821], [10.743, 3.458, 1.746], [1.245, 6.578, 5.62], [2.769, 0.519, 2.843], [7.936, 3.86, 7.33], [5.584, 5.12, 9.522], [4.181, 1.402, 5.278], [7.928, 2.6, 10.185], [5.219, 9.498, 7.608], [10.8, 6.843, 1.114]], "O": [[5.06, 7.487, 0.577], [7.184, 0.712, 2.111], [5.663, 5.971, 4.853], [5.635, 7.644, 7.275], [3.951, 1.272, 7.137], [4.437, 1.367, 2.285], [10.14, 5.138, 1.077], [3.411, 2.251, 0.093], [8.184, 2.013, 4.437], [6.319, 10.619, 6.834], [5.758, 0.661, 4.512], [2.624, 1.134, 4.514], [0.042, 3.778, 3.54], [2.862, 8.401, 9.435], [8.559, 3.309, 0.816], [9.722, 7.155, 8.05], [8.591, 9.738, 8.605], [6.722, 6.114, 2.314], [4.18, 3.338, 5.607], [1.663, 3.601, 6.757], [0.992, 3.355, 0.472], [7.175, 5.299, 10.678], [6.71, 9.106, 2.896], [1.528, 6.795, 7.502], [4.21, 4.39, 2.792], [0.968, 7.277, 2.41], [6.714, 5.237, 7.899], [10.014, 3.481, 6.308], [8.88, 3.22, 8.755], [10.68, 1.185, 10.198], [7.999, 0.761, 10.062], [0.055, 9.589, 9.101], [2.196, 10.899, 10.252], [4.672, 4.768, 0.349], [8.563, 4.387, 3.12], [4.366, 6.437, 9.178], [2.053, 8.018, 4.853], [8.945, 7.167, 1.474], [10.882, 0.734, 4.366], [3.835, 6.955, 3.05], [10.829, 9.884, 0.631], [8.83, 10.774, 6.089], [3.754, 5.864, 6.472], [6.106, 2.526, 10.721], [10.509, 6.146, 5.13], [3.578, 8.997, 7.034], [7.983, 7.844, 6.024], [5.332, 10.302, 0.778], [1.384, 9.984, 3.072], [10.85, 9.234, 6.33], [1.416, 1.018, 1.65], [8.206, 9.576, 0.236], [3.907, 9.845, 3.129], [8.057, 4.978, 5.803], [4.557, 3.757, 8.66], [5.445, 9.617, 9.429], [0.52, 7.272, 10.453], [2.662, 8.83, 0.978], [7.02, 2.321, 6.893], [0.132, 4.616, 8.872], [9.441, 9.797, 2.932], [9.872, 1.71, 2.074], [1.917, 2.441, 8.889], [2.127, 5.286, 4.608], [10.985, 1.188, 7.428], [6.424, 3.296, 2.262]], "Ta": [[3.925, 4.986, 4.648], [3.327, 2.953, 7.59], [4.957, 6.104, 1.765], [9.775, 4.511, 4.708], [4.881, 2.917, 1.085], [9.693, 10.539, 10.109], [3.497, 7.237, 7.748], [7.301, 0.848, 5.841], [5.613, 10.591, 2.691], [8.0, 2.311, 2.597], [1.443, 9.198, 10.417], [8.15, 5.28, 1.293], [0.183, 3.043, 7.817], [6.733, 6.432, 6.306], [9.273, 8.722, 7.173], [2.375, 8.318, 3.061], [10.799, 0.036, 2.671], [1.618, 1.748, 10.75]]}}, "run_times": ["melt and quench on the learned potential PET-MAD-S 1.6, 5 runs (98 to 99 atoms): 7,980 to 10,892 s each on 4 vCPUs (AMD EPYC).", "r²SCAN+rVV10 relaxation in VASP, 6 runs (98 to 99 atoms): 899 to 3,610 s each on 16 vCPUs (AMD EPYC, Intel Xeon).", "r²SCAN response to a field in VASP, 4 runs (98 to 99 atoms): 2,149 to 3,326 s each on 16 vCPUs (AMD EPYC).", "r²SCAN+rVV10 force constants in VASP, 4 runs (98 to 99 atoms): 1,285 to 1,886 s each on 16 vCPUs (AMD EPYC).", "r²SCAN+rVV10 elastic constants in VASP, 6 runs (98 to 99 atoms): 1,029 to 2,444 s each on 16 vCPUs (AMD EPYC).", "HSE06 levels in VASP, 4 runs (98 to 99 atoms): 239 to 566 s each on 16 vCPUs (AMD EPYC, Intel Xeon).", "r²SCAN optical spectrum in VASP, 4 runs (98 to 99 atoms): 518 to 946 s each on 16 vCPUs (AMD EPYC, Intel Xeon).", "melt and quench on the learned potential PET-MAD-S 1.6 (with VASP's single points, to correct its pressure) (99 atoms): 8,889 s on 4 vCPUs (AMD EPYC)."]}